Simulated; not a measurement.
{"formula": "MnGa2Te3S", "space_group": "P1", "property": "electronic permittivity and Born charges", "method": {"name": "HSE06 perturbation theory, with the ions held, on the structure from r²SCAN+rVV10, in its magnetic order", "program": "dft", "known_error": "In our tests of HSE06 on 15 magnetic insulators, beside four in which it gave no value or didn't finish, the electronic permittivity was typically 6% from the measured one, and no crystal's mean error was much over 10%, except in two compounds of Eu, whose values were 20 and 51% too high."}, "notes": ["The indices and the reflectance, at normal incidence, hold well below the gap and above the vibrations, and the polarisability is by Clausius and Mossotti's relation. A single permittivity is a mean over directions, and the single index and the reflectance follow from the mean electronic permittivity. The principal indices are listed lowest first, and the birefringence is their spread.", "Tensors have x along a and y in the plane of a and b, and a Born tensor is that of the atom at its site's listed position, with a row for each direction of the field. An element's sites are numbered in the structure's order.", "The structure's stability wasn't tested in HSE06.", "The values leave out spin–orbit coupling.", "The remaining notes are on the crystal's structure and ground state.", "Without a U, the gap in r²SCAN+rVV10 of a compound with moments on an open d shell can be several times too narrow.", "With spin–orbit coupling a gap in r²SCAN+rVV10 is usually too narrow, so it needn't be nearer the real one than the gap without.", "r²SCAN+rVV10 can choose the wrong magnetic order, or give one to a crystal that really has none."], "caution": "Some of these results are doubtful; see the notes after them.", "structure": {"cell": {"a": 5.889, "b": 5.998, "c": 6.994, "alpha": 115.04, "beta": 113.26, "gamma": 91.16}, "sites": [["Mn", "1a", 0, 0, 0], ["Ga", "1a", 0.2291, 0.6946, 0.4673], ["Ga", "1a", 0.4544, 0.4567, 0.9861], ["Te", "1a", 0.0678, 0.5585, 0.7092], ["Te", "1a", 0.5944, 0.1013, 0.7083], ["Te", "1a", 0.8393, 0.8489, 0.2527], ["S", "1a", 0.3506, 0.3619, 0.2344]], "relaxed_in": "r²SCAN+rVV10", "starting_structure": "a calculated one from the Open Quantum Materials Database"}, "values": {"electronic_permittivity": 7.4, "refractive_index": 2.72, "principal_refractive_indices": [2.669, 2.731, 2.76], "birefringence": 0.091, "reflectance_below_the_gap": 0.214, "electronic_polarisability_Å3_per_formula_unit": 32.6, "electronic_permittivity_tensor": [[7.4, 0.09, -0.1], [0.09, 7.32, 0.19], [-0.1, 0.19, 7.49]], "born_charges_e": [{"site": "Mn", "mean": 1.92, "tensor": [[1.94, -0.3, 0.02], [0.4, 2.18, 0.06], [0, -0.04, 1.63]]}, {"site": "Ga1", "mean": 2.62, "tensor": [[2.44, -0.31, 0], [0.36, 2.5, -0.02], [0.08, 0.03, 2.93]]}, {"site": "Ga2", "mean": 2.63, "tensor": [[2.67, 0.48, -0.03], [-0.58, 2.58, 0.01], [0.15, 0.08, 2.62]]}, {"site": "Te1", "mean": -1.6, "tensor": [[-1.41, 0.45, 0.32], [0.37, -1.78, 0.43], [0.11, 0.23, -1.61]]}, {"site": "Te2", "mean": -1.54, "tensor": [[-1.41, 0.41, -0.77], [0.28, -1.74, -0.39], [-0.58, -0.32, -1.47]]}, {"site": "Te3", "mean": -1.61, "tensor": [[-1.79, -0.36, -0.17], [-0.41, -1.47, 0.31], [-0.41, 0.38, -1.59]]}, {"site": "S", "mean": -2.41, "tensor": [[-2.45, -0.37, 0.64], [-0.42, -2.27, -0.41], [0.65, -0.35, -2.52]]}]}, "ground_state": {"method": "r²SCAN+rVV10", "program": "dft", "energy_above_hull_meV_per_atom": 51, "magnetic_order": "antiferromagnetic"}, "notes_on_the_results": {"notes": ["Those differ slightly, which adds to the error of any difference between the runs, and can by itself fail a check.", "The field's first k-mesh was too coarse, so HSE06's response is from a finer one.", "Where the gap without exact exchange is narrow or closed, as it is here, HSE06's electronic permittivity can be far off."]}, "run_times": {"this_property": ["HSE06 single point (14 atoms, 12 k-points, spin-polarised): 38 s on 16 vCPUs (Intel Xeon).", "HSE06 DFPT permittivity and Born charges with their ground state (14 atoms, 12 k-points, spin-polarised): 16 min on 32 vCPUs (Intel Xeon).", "PBEsol+U single point (14 atoms, 24 k-points, spin-polarised): 19 s on 4 vCPUs (Intel Xeon).", "PBEsol+U single point (14 atoms, 120 k-points, spin-polarised): 14 s on 16 vCPUs (AMD EPYC).", "PBEsol+U single point with band energies, 3 runs (14 atoms, 120 k-points, spin-polarised): from 18 s (bands at 28 k-points) to 62 s (bands at 107 k-points) on 16 vCPUs, summing to 2.0 min.", "PBEsol+U DFPT permittivity and Born charges with their ground state (14 atoms, 12 k-points, spin-polarised): 59 s on 16 vCPUs (AMD EPYC).", "PBEsol+U DFPT permittivity and Born charges with their ground state (14 atoms, 48 k-points, further k-points of its own for the field's response, spin-polarised): 3.6 min on 16 vCPUs (Intel Xeon).", "HSE06 DFPT permittivity and Born charges with their ground state (14 atoms, 48 k-points, further k-points of its own for the field's response, spin-polarised): 29 min on 32 vCPUs (Intel Xeon).", "Together these used 26 vCPU-hours."]}}